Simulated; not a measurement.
{"formula": "K2MnS2", "space_group": "Ibam", "property": "lattice thermal conductivity", "of": {"temperature_K": 300}, "method": {"name": "the phonons' Boltzmann equation with three-phonon, four-phonon and isotope scattering but none by spins, and wave-like tunnelling between branches, on forces from r²SCAN+rVV10", "program": "The DFT code, phono3py 4.13 and FourPhonon 1.3, with our own scripts for the force constants", "known_error": "In our test of r²SCAN near 300 K on 44 crystals that are bonded in three dimensions, it lay typically 13% above single crystals' measured values and 50% above polycrystals', and one in ten was off by a factor of 2. None of those was a metal or a magnet, or held hydrogen."}, "notes": ["The conductivity is a mean over directions, for the perfect lattice as it is at 0 K, whether or not that survives to this temperature.", "The force constants were fitted to the forces in 128 randomly displaced supercells, with Born charges found by perturbation theory with PBEsol+U, on the crystal as relaxed in that, with a U of 3.9 eV on Mn.", "The forces are those of the antiferromagnetic state that was calculated, at 0 K. Heat that the spins carry is left out, and so is their scattering of phonons. That scattering would lower the lattice's part, above all where the spins are disordered. In our test at 300 K, MnF₂, MnO and MnTe, and NiO and Fe₂O₃ with a U, came out at 0.7 to 1.4 times their measured conductivities, but Cr₂O₃ at 3.4 times.", "The strongest bonds set the cubic forces' share, which says little of a loosely held atom.", "The carriers' medians are weighted by the heat that each mode carries, and that of the free path needn't be the product of the other two. These medians follow whichever modes still carry the heat, so more scattering can raise them.", "The carriers' speed along a direction is only its part that way, and the figures that name no direction are of the mean.", "Branches are counted from the lowest at each wavevector.", "The phonons' mesh has 990 wavevectors, and a listed mode's share of the heat is that of all its equivalent wavevectors together. The modes nearest Γ also stand for the longer waves that the mesh misses, so their shares, and those of the lowest frequencies, depend on the mesh.", "Tunnelling between branches is in the conductivity, and is left out of the shares of the heat and of the medians.", "The heat capacity and the diffusivity too are the vibrations' alone.", "Wavevectors q are in the reciprocal axes of the conventional cell. After ≡ comes the shortest equivalent one.", "The remaining notes are on the crystal's structure and ground state.", "Without a U, the gap in r²SCAN+rVV10 of a compound with moments on an open d shell can be several times too narrow.", "r²SCAN+rVV10 can choose the wrong magnetic order, or give one to a crystal that really has none."], "structure": {"cell": {"a": 6.86, "b": 12.575, "c": 6.055}, "sites": [["K", "8j", 0.1564, 0.3527, 0], ["Mn", "4a", 0, 0, 0.25], ["S", "8j", 0.195, 0.1035, 0]], "relaxed_in": "r²SCAN+rVV10", "starting_structure": "a measured one from the Crystallography Open Database"}, "values": {"conductivity_W_per_m_K": 2.0, "conductivity_by_axis_W_per_m_K": {"a": 1.8, "b": 1.2, "c": 2.9}, "isotopically_pure_conductivity_W_per_m_K": 2.0, "conductivity_in_100_nm_grains_W_per_m_K": 1.6, "conductivity_by_axis_within_one_100_nm_grain_W_per_m_K": {"a": 1.4, "b": 0.91, "c": 2.4}, "frequency_below_which_heat_is_carried_in_100_nm_grains_cm-1": {"50%": 54, "90%": 129}, "percent_of_heat_by_the_lowest_three_branches_in_100_nm_grains": 68, "lattice_thermal_diffusivity_mm2_per_s": 1.3, "isochoric_heat_capacity_MJ_per_m3_K": 1.49, "heat_carriers": {"median_free_path_nm": 14, "median_speed_km_per_s": 2.1, "median_lifetime_ps": 5.4, "percent_of_heat_capacity_that_carries_half_the_heat": 1.6}, "heat_carriers_along_the_best_direction": {"median_speed_km_per_s": 1.9, "median_lifetime_ps": 4.5, "percent_of_heat_capacity_that_carries_half_the_heat": 1.2}, "heat_carriers_along_the_worst_direction": {"median_speed_km_per_s": 1.5, "median_lifetime_ps": 7.6, "percent_of_heat_capacity_that_carries_half_the_heat": 0.39}, "frequency_below_which_heat_is_carried_cm-1": {"50%": 48, "90%": 121}, "percent_of_heat_by_frequency_cm-1": {"0 to 20": 15, "20 to 40": 28, "40 to 60": 22, "60 to 80": 12, "80 to 100": 7, "100 to 120": 7, "120 to 140": 4, "140 to 160": 2, "over 160": 4}, "percent_of_heat_by_branch": {"1": 24, "2": 25, "3": 25, "4": 3, "5": 2, "6": 2, "7 to 30": 18}, "modes_that_carry_the_most_heat": [{"branch": 3, "at": "q = (1/9, 1/5, 1/11)", "equivalent_wavevectors": 8, "frequency_cm-1": 38, "speed_km_per_s": 4.0, "lifetime_ps": 11, "percent_of_heat": 1.9}, {"branch": 3, "at": "q = (0, 1/5, 1/11)", "equivalent_wavevectors": 4, "frequency_cm-1": 30, "speed_km_per_s": 4.0, "lifetime_ps": 20, "percent_of_heat": 1.8}, {"branch": 1, "at": "q = (0, 1/5, 0)", "equivalent_wavevectors": 2, "frequency_cm-1": 9, "speed_km_per_s": 1.7, "lifetime_ps": 170, "percent_of_heat": 1.6}, {"branch": 3, "at": "q = (1/9, 0, 1/11)", "equivalent_wavevectors": 4, "frequency_cm-1": 33, "speed_km_per_s": 4.5, "lifetime_ps": 14, "percent_of_heat": 1.6}, {"branch": 3, "at": "q = (0, 0, 1/11)", "equivalent_wavevectors": 2, "frequency_cm-1": 25, "speed_km_per_s": 4.9, "lifetime_ps": 20, "percent_of_heat": 1.6}, {"branch": 3, "at": "q = (1/9, 0, 0)", "equivalent_wavevectors": 2, "frequency_cm-1": 22, "speed_km_per_s": 4.1, "lifetime_ps": 26, "percent_of_heat": 1.5}, {"branch": 2, "at": "q = (1/9, 1/5, 0)", "equivalent_wavevectors": 4, "frequency_cm-1": 17, "speed_km_per_s": 2.3, "lifetime_ps": 49, "percent_of_heat": 1.5}, {"branch": 2, "at": "q = (0, 0, 1/11)", "equivalent_wavevectors": 2, "frequency_cm-1": 13, "speed_km_per_s": 2.5, "lifetime_ps": 73, "percent_of_heat": 1.5}], "heat_capacity_weighted_anharmonic_linewidth_percent_of_frequency": 3.0, "cubic_forces_at_classical_thermal_displacements_percent_of_harmonic": 24, "four_phonon_percent_of_heat_carrying_phonons_scattering": 11, "tunnelling_percent_of_conductivity": 10}, "ground_state": {"method": "r²SCAN+rVV10", "program": "dft", "energy_above_hull_meV_per_atom": 0, "magnetic_order": "antiferromagnetic"}, "notes_on_the_results": {"notes": ["The conductivity would be 12% higher without four-phonon scattering, and 1% lower in the relaxation-time approximation.", "Our own correction for the longest sound waves, which phono3py's mesh samples poorly, gives 9% of the conductivity.", "The grains' walls are taken to scatter every phonon. The conductivity in grains includes 0.19 W/(m K) of tunnelling, which was calculated again with the walls' scattering added to the modes' widths. The values by axis within one grain include tunnelling.", "Tunnelling isn't calculated again for the mean values without four-phonon scattering and with one isotope of each element, but is held at 0.19 W/(m K).", "By the fitted force constants, the lowest optical mode at Γ is 92 cm⁻¹, moving the atoms mostly along b, with 82% of its kinetic energy on K and 10% on Mn; and the lowest mode of the waves that double the cell, at the zone-boundary point q = (0, 0, 1) ≡ (0, 1, 0), is 30 cm⁻¹, moving the atoms mostly along c, with 35% of its kinetic energy on K, 34% on S and 31% on Mn. Under 40 cm⁻¹ the fit can be off by tens of cm⁻¹, and can hide a weak instability. A mode can be low because its atoms are heavy, so these shares needn't show which atom is held most loosely.", "A separate calculation of its harmonic spectrum, by frozen waves, found no imaginary mode at its own wavevectors."]}, "run_times": {"this_property": ["Drawing of randomly displaced supercells: 2 s on 4 vCPUs (AMD EPYC).", "r²SCAN+rVV10 single point, 132 runs (spin-polarised): from 11 s (30 atoms, 9 k-points) to 40 s (50 atoms, 9 k-points) on 16 vCPUs (AMD EPYC), summing to 47 min.", "PBEsol+U single point, 2 runs (10 atoms, spin-polarised): 12 s (32 k-points) and 22 s (147 k-points) on 4 vCPUs (AMD EPYC).", "PBEsol+U relaxation (10 atoms, 32 k-points, spin-polarised, 5 steps): 19 s on 4 vCPUs (AMD EPYC).", "PBEsol+U single point with band energies (10 atoms, 147 k-points, bands at 66 k-points, spin-polarised): 13 s on 16 vCPUs (AMD EPYC).", "PBEsol+U single point with band energies (10 atoms, 147 k-points, bands at 12 k-points, spin-polarised): 21 s on 4 vCPUs (AMD EPYC).", "PBEsol+U DFPT permittivity and Born charges with their ground state (10 atoms, 72 k-points, further k-points of its own for the field's response, spin-polarised): 23 s on 16 vCPUs (AMD EPYC).", "phono3py and FourPhonon, phonon Boltzmann transport with three-phonon scattering and randomly sampled four-phonon processes, after a fit of force constants to given forces (10 atoms, 990 three-phonon q-points): 3.4 min on 16 vCPUs (Intel Xeon).", "Together these used 14 vCPU-hours."]}}